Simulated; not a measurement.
{"formula": "Ba2Au6GaSi2", "space_group": "R-3m", "property": "Mössbauer parameters", "of": {"nucleus": "197Au"}, "method": {"name": "r²SCAN", "program": "dft", "known_error": "Those of linear gold(I) were 11 to 38% too small, and those of square-planar gold(III) up to 1.9 mm/s off, most of all where the measured one is near zero."}, "notes": ["Spin–orbit coupling is left out, which can move the gradients at and beside Au. In our tests it moved some heavy elements' by next to nothing, and Bi's in Bi₂Se₃ by over half.", "The line was fitted to shifts from −1.47 to +2.45 mm/s, so one outside that range may be further off."], "values": {"sites": {"Au": {"isomer_shift_mm_per_s": null, "quadrupole_splitting_mm_per_s": -4.01, "Vzz_1e21_V_per_m2": -37.5, "asymmetry": 0.21, "Vzz_axis": "towards a neighbouring Si"}}}, "structure": {"cell": {"a": 6.924, "c": 19.93}, "sites": [["Ba", "6c", 0, 0, 0.2676], ["Au", "18h", 0.1362, 0.8638, 0.0995], ["Ga", "3a", 0, 0, 0], ["Si", "6c", 0, 0, 0.4407]], "relaxed_in": "r²SCAN", "starting_structure": "a calculated one from the Alexandria database"}, "ground_state": {"method": "r²SCAN", "program": "dft", "energy_above_hull_meV_per_atom": 83, "magnetic_order": "none"}, "notes_on_the_results": {"notes": ["The parameters are for atoms at rest. Velocities are for the γ ray of 77.3 keV. The splitting has the sign of eQVzz, for the ground level's tabulated quadrupole moment Q of +547 mb (Stone, IAEA, INDC(NDS)-0833, 2021).", "At Au the isomer shift comes out as +4.84 mm/s.", "By Löwdin's projections in the DFT code, Au's d orbitals hold 9.65 electrons, and dxy + dx²−y² − (dxz + dyz)/2 − dz² is +0.11, with z along the axis of Vzz. These counts move charge from anions to cations, so they compare only between sites with like neighbours, and to about 0.03 electron. A positive imbalance makes Vzz more positive, but uneven p orbitals, which aren't counted, often outweigh it.", "The isomer shift is against a source in Pt, from the density at the nucleus by a straight line that is fitted to the measured shifts of 12 sites. It misses those by nearly a fifth of their range, so the shift isn't given as a value."]}, "run_times": {"this_property": ["r²SCAN single point with electric field gradients (11 atoms, 9×9×9 k-mesh): 1.8 min on 4 vCPUs (Intel Xeon).", "r²SCAN single point with electric field gradients on a coarser k-mesh as a check (11 atoms, 7×7×7 k-mesh): 48 s on 4 vCPUs (Intel Xeon).", "r²SCAN single point (11 atoms, 7×7×7 k-mesh): 42 s on 4 vCPUs (Intel Xeon).", "Together these used 13 vCPU-minutes."]}}